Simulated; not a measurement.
{"formula": "CuCdNp2O8", "space_group": "Cmmm", "property": "band gap", "method": {"name": "HSE06, without phonons or spin–orbit coupling", "program": "dft", "known_error": "We have no test on such magnets, and in our tests on four magnetic dioxides of actinides HSE06 missed the measured gap by 0.3 eV on average."}, "notes": ["Whether the gap is direct is judged in the zone of the magnetic cell, which is twice as large as the crystal's primitive cell and folds its bands.", "Excitations within a partly filled d shell can absorb light far below this gap.", "HSE06 with spin–orbit coupling isn't set up here for magnets.", "Spin–orbit coupling, which is left out, splits a partly filled f shell, and may change this gap markedly.", "The remaining notes are on the crystal's structure and ground state.", "A partly filled 5f shell has several states in r²SCAN, and a calculation can end in one that is up to 0.1 eV per atom above the lowest, with another gap and another ranking of the magnetic orders.", "The ground state's moments on neptunium are the spins alone, without the orbital moments that spin–orbit coupling brings. The real moments on neptunium, and their order, may be quite different, or they may vanish.", "r²SCAN puts the filled 5f levels of neptunium too high and the empty ones too low, so the real gap may be much wider than r²SCAN's, as it was by 1.5 to 2 eV in our tests of three dioxides.", "r²SCAN can choose the wrong magnetic order, or give one to a crystal that really has none."], "caution": "The crystal's structure or ground state is in some doubt; see the notes after the results.", "values": {"band_gap_eV": 2.97, "gap_type": "indirect", "least_direct_gap_eV": 3.12, "band_gap_with_spin_orbit_eV": null}, "structure": {"cell": {"a": 6.665, "b": 6.665, "c": 7.024}, "sites": [["Cu", "2a", 0, 0, 0], ["Cd", "2d", 0, 0, 0.5], ["Np", "4l", 0, 0.5, 0.2458], ["O", "4i", 0, 0.2955, 0], ["O", "4j", 0, 0.3167, 0.5], ["O", "8o", 0.2152, 0, 0.2376]], "relaxed_in": "r²SCAN", "starting_structure": "a calculated one from the Alexandria database"}, "ground_state": {"method": "r²SCAN", "program": "dft", "energy_above_hull_meV_per_atom": 44, "band_gap_eV": 0.68, "band_gap_with_spin_orbit_eV": 0.6, "magnetic_order": "antiferromagnetic", "kind_of_order_is_decided_in_this_method": false}, "notes_on_the_results": {"notes": ["The remaining notes are on the crystal's structure and ground state.", "The magnetic order is undecided, since the lowest states are too close to rank with confidence."]}, "run_times": {"this_property": ["HSE06 single point with band energies, 2 runs (24 atoms, 36 k-points, bands at 5 k-points, spin-polarised): 8.2 to 15 min each on 16 vCPUs (Intel Xeon).", "PBEsol+U single point, 2 runs (24 atoms, 9 k-points, spin-polarised): 31 to 35 s each on 4 vCPUs (Intel Xeon).", "PBEsol+U search for the lowest filling of the orbitals (24 atoms, 9 k-points, spin-polarised, light settings): 90 s on 4 vCPUs (Intel Xeon).", "Together these used 6.2 vCPU-hours."]}}